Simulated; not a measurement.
{"formula": "Sr2ZnF6", "space_group": "Cmce", "property": "large polarons", "method": {"name": "r²SCAN, by Fröhlich's model and Feynman's solution of it, from the band masses, the Born charges and the vibrations at Γ", "program": "dft", "known_error": "In our tests on six simple semiconductors and halides, the electrons' coupling lay within 20% of the value that follows from measurements in five (listed by Devreese, arXiv:cond-mat/0004497) and was half of it in CuCl (whose measured phonon we took from memory), and holes, edges of d or f bands and compounds of Pb, Bi or Po weren't tested."}, "notes": ["The remaining notes are on the crystal's structure and ground state.", "The gap of a halide in r²SCAN is typically 25 to 35% too narrow, by our tests."], "caution": "Some of these results are doubtful; see the notes after them.", "values": {"electron_frohlich_coupling": null, "electron_polaron_binding_meV": null, "electron_polaron_mass_m_e": null, "hole_frohlich_coupling": null, "hole_polaron_binding_meV": null, "hole_polaron_mass_m_e": null, "mean_longitudinal_polar_phonon_meV": null}, "structure": {"cell": {"a": 5.466, "b": 15.97, "c": 5.764}, "sites": [["Sr", "8f", 0, 0.1586, 0.4989], ["Zn", "4a", 0, 0, 0], ["F", "8e", 0.25, 0.0414, 0.25], ["F", "8e", 0.25, 0.2428, 0.25], ["F", "8f", 0, 0.1147, 0.8986]], "relaxed_in": "r²SCAN", "starting_structure": "a calculated one from the Alexandria database"}, "ground_state": {"method": "r²SCAN", "program": "dft", "energy_above_hull_meV_per_atom": 31, "magnetic_order": "none"}, "notes_on_the_results": {"notes": ["A vibration at Γ is imaginary, at 65i cm⁻¹, so the crystal would distort. That vibration's kinetic energy is 89% F and 11% Sr. The model can't be solved with that vibration. ε∞, which doesn't depend on the vibrations, is 2.31."]}, "run_times": {"this_property": ["r²SCAN DFPT Γ-point phonons, permittivity and Born charges with their ground state (18 atoms, 36 k-points, further k-points of its own for the field's response): 58 s on 16 vCPUs (Intel Xeon).", "r²SCAN single point with band energies, 2 runs (18 atoms, 36 k-points, bands at 56 k-points): 8 to 12 s each on 16 vCPUs.", "r²SCAN single point with band energies, 3 runs (18 atoms, 36 k-points): from 12 s (bands at 23 k-points) to 25 s (bands at 1 k-point) on 4 vCPUs (Intel Xeon), summing to 52 s.", "Together these used 24 vCPU-minutes."]}}